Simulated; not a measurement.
{"material": "amorphous Al₀.₇Zr₀.₃O₁.₆₅ on GaN", "family": "amorphous insulators on GaN and silicon carbide", "design": {"channel": "GaN", "host": "Al", "guest": "Zr", "share": 0.3, "nitrogen": 0}, "what": "one cell of amorphous Al₀.₇Zr₀.₃O₁.₆₅", "formula": "Al30Zr13O71", "method": "Quenched from the melt with the learned potential PET-MAD, which also gave the vibrations, and relaxed with its cell in r²SCAN (our DFT code). The gap with vibrations is from one snapshot, so its difference from the gap at rest is noisy. A gap is at Γ. It passes over one filled level for every 20 anions, and up to as many empty ones that are spread over fewer than ten atoms. The optical permittivity is from r²SCAN in VASP.", "check_against_measurements": {"summary": "Barriers for holes were compared with 18 photoemission values from three groups, mostly of simple oxides on GaN. A change of insulator within one group's values was 0.63 eV off, against 1.03 eV for predicting no change, but among the metal oxides alone it was hardly better than predicting no change. Barriers for electrons failed the same check (1.6 eV off, no better than no change), and oxynitrides, the interface's own dipole and the other properties are unchecked.", "properties": {"barrier for holes": {"bar": "missed, with an error in a change of 0.63 eV, where 0.5 was allowed and predicting no change gives 1.03", "least_change_taken_as_resolved": "0.65 eV"}}, "failed": {"barrier for electrons": "an error in a change of 1.63 eV, against a bar of 0.50 and 1.60 for predicting no change"}}, "caveats": ["The hybrid's gaps of these glasses can miss those of real films by about 2 eV either way. Silica's is 9.9 eV against a measured 8.9 (Afanas'ev and Stesmans, 2000), and MgO's barriers on GaN are 2.3 eV for holes and 0.1 for electrons, against a measured 1.2 and 2.8 (Supardan and colleagues, 2019)."], "caution": "Some of these results are doubtful; see the notes after them.", "quench_ps": 13.8, "partly_crystallised": false, "density_g_cm3": 3.589, "optical_permittivity_zz": 3.08, "gap_ev": {"r2scan": 4.551, "hse06": 5.638, "dielectric_dependent_pbe0": 7.109, "dielectric_dependent_pbe0_with_vibrations": 6.775}, "cations": {"Al": {"anions_around": 4.233, "median_bond_angstrom": 1.783}, "Zr": {"anions_around": 6.077, "median_bond_angstrom": 2.133}}, "largest_force_left_ev_angstrom": 0.062, "structure_from_learned_potential": {"lattice_angstrom": [[11.405, 0.0, 0.0], [0.0, 11.405, 0.0], [0.0, 0.0, 11.405]], "sites_fractional": [["O", 0.7549, 0.3691, 0.1124], ["O", 0.2339, 0.0211, 0.1817], ["O", 0.6651, 0.8993, 0.2696], ["O", 0.4431, 0.8849, 0.8103], ["Al", 0.0659, 0.5357, 0.4165], ["Al", 0.5082, 0.911, 0.2499], ["Al", 0.6415, 0.0773, 0.0555], ["Al", 0.3266, 0.5483, 0.5368], ["O", 0.09, 0.8476, 0.1634], ["O", 0.766, 0.0984, 0.1532], ["O", 0.1821, 0.5859, 0.4991], ["Al", 0.6225, 0.191, 0.801], ["O", 0.7441, 0.5139, 0.8496], ["O", 0.0119, 0.3663, 0.1221], ["O", 0.5726, 0.2274, 0.0895], ["Zr", 0.8848, 0.2426, 0.1554], ["Al", 0.3572, 0.3863, 0.2972], ["O", 0.6038, 0.5028, 0.0234], ["O", 0.382, 0.2399, 0.2505], ["Al", 0.3998, 0.0246, 0.7451], ["O", 0.0928, 0.5685, 0.0466], ["Al", 0.9105, 0.2897, 0.4605], ["O", 0.8256, 0.3737, 0.5511], ["Al", 0.37, 0.5562, 0.7668], ["O", 0.0553, 0.5769, 0.2683], ["O", 0.6961, 0.54, 0.6157], ["Al", 0.8668, 0.623, 0.8988], ["O", 0.9631, 0.7435, 0.94], ["O", 0.3519, 0.6735, 0.6571], ["O", 0.3618, 0.9412, 0.6152], ["O", 0.9173, 0.219, 0.9734], ["O", 0.6895, 0.7276, 0.4293], ["O", 0.8701, 0.9507, 0.8764], ["Al", 0.6159, 0.6076, 0.9039], ["O", 0.1978, 0.2632, 0.6012], ["O", 0.1636, 0.9222, 0.4252], ["O", 0.1442, 0.001, 0.9641], ["O", 0.4761, 0.7555, 0.2475], ["O", 0.2996, 0.6303, 0.1139], ["Al", 0.4175, 0.7167, 0.1079], ["Zr", 0.5546, 0.6121, 0.333], ["Al", 0.569, 0.623, 0.6299], ["O", 0.6312, 0.9269, 0.9884], ["Zr", 0.0341, 0.3531, 0.9326], ["O", 0.2219, 0.3875, 0.2241], ["O", 0.3816, 0.8687, 0.0646], ["O", 0.9082, 0.9699, 0.345], ["O", 0.9039, 0.6335, 0.7255], ["Al", 0.8105, 0.632, 0.4002], ["O", 0.5861, 0.322, 0.5387], ["Zr", 0.5819, 0.1511, 0.5408], ["Al", 0.4231, 0.8094, 0.6718], ["Zr", 0.8613, 0.1277, 0.8234], ["O", 0.4287, 0.9635, 0.3688], ["O", 0.032, 0.1427, 0.209], ["O", 0.1429, 0.2815, 0.8169], ["O", 0.9394, 0.604, 0.482], ["Al", 0.6888, 0.4284, 0.509], ["Al", 0.2173, 0.6377, 0.9854], ["O", 0.358, 0.4454, 0.6586], ["Zr", 0.9804, 0.7016, 0.1301], ["Al", 0.1278, 0.2563, 0.4662], ["O", 0.738, 0.1693, 0.6969], ["Al", 0.1759, 0.1372, 0.8874], ["O", 0.3031, 0.1037, 0.8178], ["O", 0.1812, 0.2296, 0.017], ["O", 0.9331, 0.2985, 0.7558], ["Zr", 0.7569, 0.0494, 0.3299], ["O", 0.6741, 0.6449, 0.1974], ["O", 0.4014, 0.1724, 0.5329], ["O", 0.192, 0.1518, 0.3776], ["Al", 0.4953, 0.8594, 0.9527], ["Al", 0.7498, 0.7816, 0.2187], ["O", 0.8364, 0.8294, 0.5868], ["O", 0.0397, 0.3771, 0.417], ["Al", 0.7736, 0.8561, 0.9583], ["O", 0.1875, 0.7885, 0.9581], ["O", 0.0015, 0.1966, 0.5432], ["O", 0.4703, 0.4828, 0.2671], ["O", 0.8556, 0.5881, 0.0589], ["Al", 0.0658, 0.2252, 0.6916], ["Al", 0.6243, 0.3482, 0.0084], ["Zr", 0.9732, 0.7375, 0.6104], ["Al", 0.112, 0.4768, 0.1691], ["Al", 0.2196, 0.9059, 0.067], ["Al", 0.7296, 0.5242, 0.1139], ["O", 0.5257, 0.106, 0.7161], ["O", 0.6773, 0.9944, 0.4968], ["O", 0.2711, 0.5544, 0.8742], ["Zr", 0.0735, 0.9783, 0.2877], ["Al", 0.6925, 0.8436, 0.5362], ["O", 0.8731, 0.7123, 0.2832], ["O", 0.5225, 0.0354, 0.1592], ["Al", 0.343, 0.313, 0.577], ["O", 0.8424, 0.2233, 0.3405], ["O", 0.7316, 0.7206, 0.8969], ["O", 0.5716, 0.7821, 0.6224], ["O", 0.3248, 0.4004, 0.4477], ["O", 0.0405, 0.0903, 0.7793], ["Al", 0.5165, 0.1761, 0.2252], ["Zr", 0.8426, 0.4609, 0.7218], ["O", 0.0807, 0.8311, 0.7071], ["O", 0.9606, 0.4922, 0.8664], ["O", 0.8313, 0.8301, 0.0997], ["Zr", 0.2052, 0.1968, 0.1816], ["O", 0.7135, 0.5078, 0.3779], ["O", 0.7016, 0.1255, 0.9178], ["Zr", 0.0495, 0.8822, 0.8672], ["Zr", 0.3027, 0.0208, 0.4602], ["O", 0.5226, 0.5916, 0.7773], ["O", 0.5903, 0.3226, 0.8627], ["O", 0.602, 0.1602, 0.3544], ["O", 0.4831, 0.5853, 0.4993], ["O", 0.5131, 0.709, 0.9839]]}, "structure_after_r2scan": {"lattice_angstrom": [[11.399, -0.252, 0.045], [-0.252, 10.917, 0.068], [0.045, 0.068, 11.648]], "sites_fractional": [["O", 0.7975, 0.39, 0.1706], ["O", 0.235, 0.0193, 0.1855], ["O", 0.6601, 0.8943, 0.2697], ["O", 0.4481, 0.8828, 0.81], ["Al", 0.0765, 0.5445, 0.4029], ["Al", 0.5066, 0.9113, 0.2581], ["Al", 0.6417, 0.0818, 0.0563], ["Al", 0.3263, 0.5433, 0.5419], ["O", 0.0852, 0.8477, 0.1487], ["O", 0.7702, 0.1073, 0.1486], ["O", 0.1976, 0.5892, 0.4821], ["Al", 0.6078, 0.2066, 0.7941], ["O", 0.7276, 0.5078, 0.848], ["O", 0.0749, 0.352, 0.1043], ["O", 0.5766, 0.2382, 0.0954], ["Zr", 0.9, 0.2537, 0.1574], ["Al", 0.362, 0.3789, 0.3187], ["O", 0.6015, 0.4875, 0.0277], ["O", 0.3834, 0.2312, 0.2683], ["Al", 0.4156, 0.0242, 0.7304], ["O", 0.0797, 0.5672, 0.0313], ["Al", 0.9195, 0.288, 0.4638], ["O", 0.829, 0.3742, 0.544], ["Al", 0.3596, 0.546, 0.7723], ["O", 0.0682, 0.5804, 0.2541], ["O", 0.6815, 0.5163, 0.6216], ["Al", 0.8513, 0.6292, 0.8844], ["O", 0.9486, 0.758, 0.9296], ["O", 0.3438, 0.6649, 0.6642], ["O", 0.3671, 0.9287, 0.6126], ["O", 0.9158, 0.2502, 0.9762], ["O", 0.7044, 0.7287, 0.433], ["O", 0.8608, 0.9731, 0.8938], ["Al", 0.6096, 0.6031, 0.9071], ["O", 0.1949, 0.2563, 0.615], ["O", 0.1561, 0.8963, 0.4176], ["O", 0.1601, 0.0244, 0.959], ["O", 0.4583, 0.7523, 0.2499], ["O", 0.2801, 0.611, 0.102], ["Al", 0.4046, 0.7074, 0.1123], ["Zr", 0.5573, 0.6167, 0.3426], ["Al", 0.5658, 0.6091, 0.6373], ["O", 0.6278, 0.9262, 0.994], ["Zr", 0.0492, 0.3853, 0.9257], ["O", 0.236, 0.3963, 0.2404], ["O", 0.3713, 0.86, 0.0577], ["O", 0.9025, 0.9474, 0.3253], ["O", 0.8817, 0.636, 0.7146], ["Al", 0.8176, 0.626, 0.3972], ["O", 0.5774, 0.3009, 0.5278], ["Zr", 0.5544, 0.1254, 0.5041], ["Al", 0.4289, 0.8002, 0.6773], ["Zr", 0.8579, 0.1543, 0.8404], ["O", 0.4421, 0.9754, 0.3822], ["O", 0.0389, 0.1387, 0.2032], ["O", 0.1489, 0.2674, 0.8406], ["O", 0.9517, 0.6159, 0.4713], ["Al", 0.687, 0.413, 0.5079], ["Al", 0.2034, 0.6453, 0.9683], ["O", 0.359, 0.4364, 0.6651], ["Zr", 0.9689, 0.697, 0.1167], ["Al", 0.1342, 0.2552, 0.4756], ["O", 0.7437, 0.2609, 0.7404], ["Al", 0.2387, 0.16, 0.906], ["O", 0.3292, 0.1189, 0.7977], ["O", 0.2908, 0.2301, 0.0307], ["O", 0.958, 0.3085, 0.7551], ["Zr", 0.7661, 0.0507, 0.3244], ["O", 0.6632, 0.6433, 0.1974], ["O", 0.3823, 0.1532, 0.543], ["O", 0.1871, 0.1404, 0.3868], ["Al", 0.4916, 0.8547, 0.9537], ["Al", 0.7514, 0.782, 0.2193], ["O", 0.8409, 0.8504, 0.5936], ["O", 0.0502, 0.3786, 0.4189], ["Al", 0.7706, 0.8597, 0.9632], ["O", 0.1806, 0.799, 0.9473], ["O", 0.0027, 0.1927, 0.5487], ["O", 0.4738, 0.4806, 0.2776], ["O", 0.8382, 0.5907, 0.0423], ["Al", 0.0692, 0.2143, 0.7008], ["Al", 0.5566, 0.3416, 0.9886], ["Zr", 0.9679, 0.7447, 0.611], ["Al", 0.1543, 0.4988, 0.1579], ["Al", 0.2172, 0.9139, 0.0617], ["Al", 0.7253, 0.5173, 0.1216], ["O", 0.5525, 0.0975, 0.6943], ["O", 0.6824, 0.996, 0.4891], ["O", 0.2483, 0.5387, 0.871], ["Zr", 0.0738, 0.9716, 0.2806], ["Al", 0.6999, 0.8435, 0.5404], ["O", 0.8694, 0.6942, 0.2686], ["O", 0.5182, 0.0327, 0.1582], ["Al", 0.3428, 0.2979, 0.5929], ["O", 0.8601, 0.2151, 0.3433], ["O", 0.7188, 0.7271, 0.8918], ["O", 0.5766, 0.7759, 0.6256], ["O", 0.321, 0.384, 0.4629], ["O", 0.0111, 0.0786, 0.7695], ["Al", 0.5144, 0.1774, 0.2228], ["Zr", 0.8263, 0.4401, 0.7248], ["O", 0.0772, 0.8343, 0.7136], ["O", 0.9472, 0.5016, 0.8575], ["O", 0.8286, 0.8335, 0.1], ["Zr", 0.2113, 0.2107, 0.1772], ["O", 0.7071, 0.5048, 0.3844], ["O", 0.6802, 0.1432, 0.916], ["Zr", 0.0419, 0.9084, 0.8612], ["Zr", 0.2905, 0.0025, 0.4594], ["O", 0.5124, 0.5897, 0.7847], ["O", 0.5163, 0.3112, 0.8531], ["O", 0.6105, 0.1612, 0.3386], ["O", 0.4807, 0.5851, 0.5053], ["O", 0.5011, 0.6961, 0.9901]]}, "notes_on_the_results": {"known_limit": "Against 12 measured cases on GaN and SiC, ten of this method's conduction edges were within about 0.8 eV, as often high as low. MgO's was about 3 eV too low, and that of an oxide of Al and Ti 1.5 eV too high. So a change in the barrier for electrons between insulators was no better than predicting none. "}, "run_times": ["r²SCAN and HSE06 on the channel's crystal in our DFT code (4 atoms): 11 s on 16 vCPUs (Intel Xeon).", "melt, quench and vibrations of the glass with PET-MAD, 6 runs (114 atoms): 2,028 to 2,134 s each on 4 vCPUs (AMD EPYC).", "r²SCAN relaxation of the glass in our DFT code, 6 runs (114 atoms): 77 to 222 s each on 16 vCPUs (AMD EPYC, Intel Xeon).", "levels of the glass in our DFT code, once with HSE06 and twice with dielectric-dependent PBE0, 6 runs (114 atoms): 200 to 488 s each on 16 vCPUs (AMD EPYC, Intel Xeon).", "melt and quench of the insulator on the channel with PET-MAD, 10 runs (299 atoms): 721 to 2,574 s each on 16 vCPUs (AMD EPYC, Intel Xeon).", "r²SCAN relaxation of the stack in our DFT code, 10 runs (389 atoms): 317 to 561 s each on 16 vCPUs (AMD EPYC, Intel Xeon)."]}